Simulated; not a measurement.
{"formula": "Sr2CaTeO6", "space_group": "R-3", "property": "refractive index and optical absorption", "method": {"name": "r²SCAN by independent particles, moved to HSE06's gap, without excitons, local fields, phonons or spin–orbit coupling", "program": "dft", "known_error": "In our tests on 54 crystals with direct gaps over 1.2 eV, it missed the refractive index measured below the gap by 3% on average, while Abbe numbers were about a quarter too high, and absorption near the edge was often only half the measured."}, "notes": ["If p, d or f levels of Te form a band edge, spin–orbit coupling mixes them, which can brighten a weak or forbidden transition, though not one that parity forbids.", "The remaining notes are on the crystal's structure and ground state.", "The gap in r²SCAN is typically 20 to 30% too narrow, by our tests."], "structure": {"cell": {"a": 5.869, "c": 14.03}, "sites": [["Sr", "6c", 0, 0, 0.2542], ["Ca", "3a", 0, 0, 0], ["Te", "3b", 0, 0, 0.5], ["O", "18f", 0.0339, 0.4475, 0.2457]], "relaxed_in": "r²SCAN", "starting_structure": "a calculated one from the Open Quantum Materials Database"}, "values": {"refractive_index_at_long_wavelengths": 1.82, "electronic_permittivity": 3.32, "refractive_index_at_589_nm": 1.85, "refractive_index_at_589_nm_by_polarisation": {"across c": 1.85, "along c": 1.83}, "birefringence_at_long_wavelengths": 0.016, "birefringence_at_589_nm": 0.017, "abbe_number": 51, "onset_of_direct_absorption_at_1_per_μm_eV": 5.95, "onset_above_band_gap_eV": 0.57, "onset_of_direct_absorption_at_10_per_μm_eV": 6.32, "direct_absorption_at_589_nm_per_μm": 0, "efficiency_of_an_ideal_solar_cell_0.5_μm_thick_by_direct_absorption_percent": 0.0}, "ground_state": {"method": "r²SCAN", "program": "dft", "energy_above_hull_meV_per_atom": 7, "magnetic_order": "none"}, "notes_on_the_results": {"notes": ["Every transition is moved up by 1.05 eV, which makes the least direct gap 5.58 eV, as in HSE06. The band gap in HSE06 is 5.39 eV, and without phonons nothing is absorbed between the two.", "The transition across r²SCAN's least direct gap, at Γ, is forbidden or nearly so: its Kane energy 2|p|²/m is under 0.01 eV. The first transition at that point whose mean Kane energy is 1 eV or more lies 0.40 eV higher.", "Direct absorption that is under 1 per μm, but can still matter in a thick piece, begins at the least direct gap of 5.58 eV.", "The polarisations' onsets lie close together: their spread, from where one reaches 1 per μm to where all do, is 0.02 eV.", "Up to 13 eV, the mean ε₂, smoothed by 0.1 eV, has peaks of 2.1 at 7.0 eV, 5.6 at 9.6 eV and 6.3 at 10.7 eV.", "The onsets share the error of HSE06's gap. In our tests on crystals other than halides to which it gave 4 to 6 eV, HSE06 missed 14 measured band gaps by 0.4 eV on average, nearly always too narrow, and 28 edges of absorption by as much, either way.", "The remaining notes are on the crystal's structure and ground state.", "The crystal lies 7 meV per atom above another structure of this formula, a measured one (COD 1536761) in space group P2_1/c."]}, "run_times": {"this_property": ["HSE06 single point with band energies (10 atoms, 50 k-points, bands at 4 k-points): 16 s on 16 vCPUs (AMD EPYC).", "r²SCAN single point with independent-particle optics, 2 runs (10 atoms, 5×5×5 k-mesh): 9 s (1 k-point for the optics, 35 empty bands) and 2.6 min (46 empty bands, k·p interpolation between the k-points) on 4 vCPUs (AMD EPYC).", "Together these used 15 vCPU-minutes."]}}